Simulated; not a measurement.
{"formula": "Ba2Cu2HfS5", "space_group": "C2/m", "property": "lattice thermal conductivity", "of": {"temperature_K": 300}, "method": {"name": "the phonons' Boltzmann equation with three-phonon, four-phonon and isotope scattering, and wave-like tunnelling between branches, on forces from r²SCAN", "program": "The DFT code, phono3py 4.13 and FourPhonon 1.3, with our own scripts for the force constants", "known_error": "In our test of r²SCAN near 300 K on 7 crystals with such strongly damped phonons, it was typically a factor of 1.4 from the measured value, and mostly too low."}, "notes": ["The crystal is taken as perfectly ordered, and any mixing of its elements on one kind of site, as in a solid solution, would usually lower the conductivity, and greatly if their masses differ widely.", "The conductivity is a mean over directions, for the perfect lattice as it is at 0 K, whether or not that survives to this temperature.", "The force constants were fitted to the forces in 142 randomly displaced supercells, with Born charges found by perturbation theory with r²SCAN.", "The strongest bonds set the cubic forces' share, which says little of a loosely held atom.", "The carriers' medians are weighted by the heat that each mode carries, and that of the free path needn't be the product of the other two. These medians follow whichever modes still carry the heat, so more scattering can raise them.", "The carriers' speed along a direction is only its part that way, and the figures that name no direction are of the mean.", "Branches are counted from the lowest at each wavevector.", "The phonons' mesh has 1,050 wavevectors, and a listed mode's share of the heat is that of all its equivalent wavevectors together. The modes nearest Γ also stand for the longer waves that the mesh misses, so their shares, and those of the lowest frequencies, depend on the mesh.", "Tunnelling between branches is in the conductivity, and is left out of the shares of the heat and of the medians.", "Wavevectors q are in the reciprocal axes of the conventional cell.", "The values leave out spin–orbit coupling.", "The remaining notes are on the crystal's structure and ground state.", "r²SCAN puts Cu's and Ag's filled d levels too high, so such a compound's gap is typically 0.6 to 1.1 eV too narrow, and can close."], "caution": "Some of these results are doubtful; see the notes after them.", "structure": {"cell": {"a": 13.672, "b": 3.939, "c": 9.189, "beta": 116.07}, "sites": [["Ba", "4i", 0.1782, 0, 0.702], ["Cu", "4i", 0.4488, 0, 0.7079], ["Hf", "2a", 0, 0, 0], ["S", "2d", 0, 0.5, 0.5], ["S", "4i", 0.1417, 0, 0.2961], ["S", "4i", 0.3918, 0, 0.0536]], "relaxed_in": "r²SCAN", "starting_structure": "a calculated one, made by putting other elements into a structure from the Materials Project or the Crystallography Open Database and relaxing it with the learned potential PET-OMat"}, "values": {"conductivity_W_per_m_K": 2.0, "conductivity_by_axis_W_per_m_K": {"a": 1.5, "b": 3.1, "c": 1.3}, "principal_conductivities_W_per_m_K": [1.3, 1.6, 3.1], "isotopically_pure_conductivity_W_per_m_K": 2.0, "conductivity_in_100_nm_grains_W_per_m_K": 1.6, "conductivity_by_axis_within_one_100_nm_grain_W_per_m_K": {"a": 1.1, "b": 2.5, "c": 0.98}, "frequency_below_which_heat_is_carried_in_100_nm_grains_cm-1": {"50%": 58, "90%": 111}, "percent_of_heat_by_the_lowest_three_branches_in_100_nm_grains": 49, "lattice_thermal_diffusivity_mm2_per_s": 1.2, "isochoric_heat_capacity_MJ_per_m3_K": 1.74, "heat_carriers": {"median_free_path_nm": 17, "median_speed_km_per_s": 2.1, "median_lifetime_ps": 8.1, "percent_of_heat_capacity_that_carries_half_the_heat": 1.2}, "heat_carriers_along_the_best_direction": {"median_speed_km_per_s": 1.6, "median_lifetime_ps": 6.5, "percent_of_heat_capacity_that_carries_half_the_heat": 1.5}, "heat_carriers_along_the_worst_direction": {"median_speed_km_per_s": 1.4, "median_lifetime_ps": 12, "percent_of_heat_capacity_that_carries_half_the_heat": 0.31}, "frequency_below_which_heat_is_carried_cm-1": {"50%": 46, "90%": 99}, "percent_of_heat_by_frequency_cm-1": {"0 to 20": 12, "20 to 40": 33, "40 to 60": 17, "60 to 80": 20, "80 to 100": 8, "100 to 120": 4, "120 to 140": 1, "over 140": 5}, "percent_of_heat_by_branch": {"1": 20, "2": 19, "3": 20, "4": 10, "5": 6, "6": 6, "7 to 30": 20}, "modes_that_carry_the_most_heat": [{"branch": 3, "at": "q = (1/5, 0, 0)", "equivalent_wavevectors": 2, "frequency_cm-1": 23, "speed_km_per_s": 4.2, "lifetime_ps": 47, "percent_of_heat": 2.7}, {"branch": 3, "at": "q = (0, 0, 1/7)", "equivalent_wavevectors": 2, "frequency_cm-1": 23, "speed_km_per_s": 4.0, "lifetime_ps": 33, "percent_of_heat": 1.9}, {"branch": 3, "at": "q = (0, 1/15, 1/7)", "equivalent_wavevectors": 4, "frequency_cm-1": 33, "speed_km_per_s": 4.1, "lifetime_ps": 16, "percent_of_heat": 1.8}, {"branch": 3, "at": "q = (1/5, 1/15, 0)", "equivalent_wavevectors": 4, "frequency_cm-1": 36, "speed_km_per_s": 4.4, "lifetime_ps": 14, "percent_of_heat": 1.6}, {"branch": 3, "at": "q = (0, 1/15, 0)", "equivalent_wavevectors": 2, "frequency_cm-1": 27, "speed_km_per_s": 4.7, "lifetime_ps": 18, "percent_of_heat": 1.6}, {"branch": 2, "at": "q = (1/5, 1/15, −1/7)", "equivalent_wavevectors": 4, "frequency_cm-1": 22, "speed_km_per_s": 2.6, "lifetime_ps": 33, "percent_of_heat": 1.4}, {"branch": 3, "at": "q = (1/5, 1/15, −1/7)", "equivalent_wavevectors": 4, "frequency_cm-1": 35, "speed_km_per_s": 4.2, "lifetime_ps": 12, "percent_of_heat": 1.3}, {"branch": 1, "at": "q = (1/5, 1/15, −1/7)", "equivalent_wavevectors": 4, "frequency_cm-1": 18, "speed_km_per_s": 2.4, "lifetime_ps": 38, "percent_of_heat": 1.3}], "heat_capacity_weighted_anharmonic_linewidth_percent_of_frequency": 4.3, "cubic_forces_at_classical_thermal_displacements_percent_of_harmonic": 22, "four_phonon_percent_of_heat_carrying_phonons_scattering": 15, "tunnelling_percent_of_conductivity": 9}, "ground_state": {"method": "r²SCAN", "program": "dft", "energy_above_hull_meV_per_atom": 0, "magnetic_order": "none"}, "notes_on_the_results": {"notes": ["The direction of the lowest principal value lies 13° from c.", "The conductivity would be 18% higher without four-phonon scattering, and 2% lower in the relaxation-time approximation.", "Our own correction for the longest sound waves, which phono3py's mesh samples poorly, gives 10% of the conductivity.", "The grains' walls are taken to scatter every phonon. The conductivity in grains includes 0.18 W/(m K) of tunnelling, which was calculated again with the walls' scattering added to the modes' widths. The values by axis within one grain include tunnelling.", "Tunnelling isn't calculated again for the mean values without four-phonon scattering and with one isotope of each element, but is held at 0.18 W/(m K).", "By the fitted force constants, the lowest optical mode at Γ is 42 cm⁻¹, moving the atoms mostly along b, with 70% of its kinetic energy on Hf, 15% on Cu and 12% on Ba; and the lowest mode of the waves that double the cell, at q = (0, 0, 1/2), is 33 cm⁻¹, moving the atoms mostly along b, with 89% of its kinetic energy on Hf. Under 40 cm⁻¹ the fit can be off by tens of cm⁻¹, and can hide a weak instability. A mode can be low because its atoms are heavy, so these shares needn't show which atom is held most loosely.", "At 300 K its phonons are strongly damped. Heat then also shifts their frequencies, which is left out, and can change the value by a third or more.", "A separate calculation of its harmonic spectrum, by frozen waves, found no imaginary mode at its own wavevectors."]}, "run_times": {"this_property": ["Drawing of randomly displaced supercells: 2 s on 4 vCPUs (AMD EPYC).", "r²SCAN single point, 146 runs: from 10 s (40 atoms, 18 k-points) to 65 s (50 atoms, 40 k-points) on 16 vCPUs (AMD EPYC), summing to 58 min.", "r²SCAN DFPT permittivity and Born charges with their ground state (10 atoms, 200 k-points, further k-points of its own for the field's response): 1.9 min on 16 vCPUs (AMD EPYC).", "phono3py and FourPhonon, phonon Boltzmann transport with three-phonon scattering and randomly sampled four-phonon processes, after a fit of force constants to given forces (10 atoms, 1,050 three-phonon q-points): 6.2 min on 16 vCPUs (Intel Xeon).", "Together these used 18 vCPU-hours."]}}